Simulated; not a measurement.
{"formula": "Ba2AgAl4Si3", "space_group": "P-4m2", "property": "relaxed structure and formation energy", "method": {"name": "r²SCAN", "program": "dft", "known_error": "On alloys and other crystals with few anions or none in our tests, it missed measured formation enthalpies by 0.05 eV per atom and volumes by 1.5% on average. Its competing phases and elements may have used any of our builds. Put on one zero, their energies agreed within 0.13 meV per atom in nine of ten, but about one magnetic run in fifty ended in another state."}, "notes": ["A learned potential took the relaxation's first steps, and DFT finished it. No distortion of lower symmetry was looked for, except any that an order of spins or orbitals brings, so the crystal may be unstable against one.", "The hull is built from a list of measured and predicted phases of these elements, in the same method. Most of those were relaxed by a learned potential and then loosely by DFT, which in a few left the potential's cell as it was.", "In our tests the cohesive energies of 22 transition metals missed by 0.4 eV per atom on average, and a compound carries its elements' errors in proportion.", "The states at the Fermi level are averaged over about 0.1 eV.", "A label such as Al1 counts that element's sites, in the structure's order.", "The formation energy is relative to bcc Ba, fcc Ag, fcc Al and diamond Si.", "Our list of phases has no other structure of this formula, so none was compared."], "values": {"formation_energy_eV_per_atom": -0.269, "energy_above_hull_meV_per_atom": 91, "cohesive_energy_eV_per_atom": 3.8, "band_gap_eV": 0.0, "states_at_fermi_level_per_eV_per_atom": 0.31, "unenhanced_sommerfeld_coefficient_mJ_per_K2_per_mol_of_atoms": 0.74, "density_g_per_cm3": 4.33, "volume_Å3_per_atom": 22.06, "magnetic_order": "none", "dimensions_of_bonding": 3, "is_polar": false, "nearest_neighbours_Å": {"Al–Si": 2.62, "Ag–Al": 2.64, "Ba–Ag": 3.47}, "neighbours": {"Ba": "2 Ag at 3.47 Å, 6 Si (2 at 3.47 and 4 at 3.51 Å) and 8 Al (4 at 3.49 and 4 at 3.50 Å) [1 more Si at 3.93 Å]", "Ag": "4 Al at 2.64 Å, 4 Si at 3.24 Å and 4 Ba at 3.47 Å", "Al1 and Al2": "4 Si at 2.62 Å, 4 Al at 3.24 Å and 4 Ba at 3.50 Å", "Al3": "2 Ag at 2.64 Å, 3 Si (2 at 2.64 and 1 at 2.68 Å) and 4 Ba at 3.49 Å", "Si1": "4 Al at 2.64 Å, 4 Ag at 3.24 Å and 4 Ba at 3.47 Å [distorted cuboctahedron]", "Si2": "5 Al (4 at 2.62 and 1 at 2.68 Å) and 4 Ba at 3.51 Å [1 more Ba at 3.93 Å]"}, "lowest_mixture_of_other_formulas": [{"formula": "BaAl2Si2", "space_group": "Pnma", "share_of_atoms": 0.7, "formation_energy_eV_per_atom": -0.369, "structure_is_from": "the Materials Project"}, {"formula": "Ba2Ag5Al5", "space_group": "Amm2", "share_of_atoms": 0.24, "formation_energy_eV_per_atom": -0.306, "structure_is_from": "the Materials Project"}, {"formula": "BaAlSi", "space_group": "P-6m2", "share_of_atoms": 0.06, "formation_energy_eV_per_atom": -0.469, "structure_is_from": "the Materials Project"}], "energy_above_that_mixture_meV_per_atom": 91}, "structure": {"cell": {"a": 4.577, "c": 10.527}, "sites": [["Ba", "2g", 0, 0.5, 0.2482], ["Ag", "1a", 0, 0, 0], ["Al", "1c", 0.5, 0.5, 0.5], ["Al", "1d", 0, 0, 0.5], ["Al", "2g", 0, 0.5, 0.8759], ["Si", "1b", 0.5, 0.5, 0], ["Si", "2g", 0, 0.5, 0.6215]], "relaxed_in": "r²SCAN", "before_relaxation": {"source": "a calculated one from the Alexandria database", "space_group": "P-4m2", "cell": {"a": 4.603, "c": 10.535}, "sites": [["Ba", "2g", 0, 0.5, 0.249], ["Ag", "1a", 0, 0, 0], ["Al", "1c", 0.5, 0.5, 0.5], ["Al", "1d", 0, 0, 0.5], ["Al", "2g", 0, 0.5, 0.8762], ["Si", "1b", 0.5, 0.5, 0], ["Si", "2g", 0, 0.5, 0.6223]]}}, "notes_on_the_results": {"notes": ["No moments survive from a start with parallel spins."]}, "run_times": {"relaxation_and_ground_state": ["The learned potential PET-MAD, first guess at the structure, which DFT may not use (10 atoms): 12 s on 4 vCPUs (Intel Xeon).", "r²SCAN single point, 4 runs (10 atoms): from 10 s (144 k-points, light settings) to 17 s (144 k-points, spin-polarised, light settings) on 4 vCPUs (AMD EPYC), summing to 53 s.", "r²SCAN relaxation (10 atoms, 192 k-points, 5 steps): 9 s on 16 vCPUs (AMD EPYC).", "r²SCAN single point with band energies (10 atoms, 196 k-points, bands at 121 k-points): 11 s on 16 vCPUs (Intel Xeon).", "Together these used 9.7 vCPU-minutes."]}}